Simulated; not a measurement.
{"case": "P in place of Ge or Si at the interface of Si₀.₅Ge₀.₅ on Si(110)", "method": "The results below are calculated by density functional theory, and not measured. Each follows the name of its functional. The learned potential PET-MAD relaxed 233 starting structures. From its lowest and displacements of the best, r²SCAN in our DFT code (PAW, 500 eV, Gaussian smearing of 0.1 eV) relaxed 25 to 0.02 eV/Å on a shifted 3×3 k-mesh, and gave the listed sites' values on 7×7. The cell keeps the clean superlattice's size. HSE06, also in our DFT code, ran on the whole cell at r²SCAN's structures. Its value is its difference from r²SCAN on 2×2, added to r²SCAN's. Taking that on 2×2 with another shift instead moves the energies and shifts that are given by up to 0.01 eV. Band edges are the bulk crystal's in the same functional, placed in the cell by the potential at its atoms. For the lower density, only each region's lowest site, and any undistorted rival of a distorted one, were relaxed again by r²SCAN in a wider cell, with spin where they had it and values on 3×4. The meshes leave a change of under about 0.03 eV between the densities unresolved. A site has spin only where a moment is given. Nothing has spin–orbit coupling.", "check_against_measurements": "Eight partition energies, of B, P and As between Si or Ge and SiGe and of Be and Zn at junctions on GaAs and InP, were compared with values worked out from measured concentrations, after scaling to the measured alloy where that differed. r²SCAN had the preferred side right in all eight and missed them by 0.05 eV (root mean square), and HSE06 by 0.07 eV, against 0.12 eV for guessing no preference. Arsenic was tested only against Ge, and the values on Si are means over two ordered alloys, of which that with 25% Ge gave P no preference. No measurement tested the segregation energies to the interface itself, the shifts, the offsets, any interstitial, any other dopant or host, or any other sort of junction.", "numerical_checks": "In 13 cases at such junctions, r²SCAN single points in VASP came within 0.02 eV of our DFT code's for one segregation energy each and any shift, and a finer k-mesh moved those by up to 0.02 eV. A longer search found no lower site for that energy. In eight more, with Li, Na, Cu, Br, Tl, Pb, Sc and Cd, r²SCAN in VASP came within 0.03 eV.", "limits": "This is one ordered interface at 0 K, with one dopant atom in each cell. It has no steps, dislocations, vacancies, clusters or second phases, which can dominate a real sample, and nothing tests whether so much of the dopant would dissolve.", "interface": "Calculated figures here are r²SCAN's, unless another method is named. The cell is a coherent (110) superlattice of 27 Å of Si and 28 Å of Si₀.₅Ge₀.₅, in the diamond structure, at r²SCAN's lattice constant of Si (a = 5.444 Å). The Si₀.₅Ge₀.₅ is compressed by 1.9% in the plane. The Si₀.₅Ge₀.₅ is an ordered stand-in for the random alloy, in which every atom has two Ge and two Si neighbours. The atoms and the period were relaxed in r²SCAN from the ideal lattice's sites. No intermixed or stepped interface was tried, and there are no dislocations.", "definitions": "The segregation energy is that of the cell with P on the lowest site found at the interface, less that with it on the lowest found in one side's interior, both in place of Ge or Si. It is negative where the dopant prefers the interface, which reaches from about 5.0 Å under the boundary to 3.9 Å over it. The boundary is the height at which Si, below, meets Si₀.₅Ge₀.₅. The energies in sites count from that lowest site at the interface. Every cell is neutral and has one dopant, so in an interior too the dopants form a sheet. Its carriers can pass to the other side, 1 to 2 nm away, so that reference isn't a bulk crystal's at a set Fermi level. The shift is the rise that the dopant gives to the bands of Si₀.₅Ge₀.₅ against those of Si, from the electrostatic potential at each side's deep atoms, followed along its slope to the boundary. Only one of the cell's two interfaces is doped. An offset is the edge of Si₀.₅Ge₀.₅ less that of Si. P was also tried as an interstitial, with DFT only where the potential put that near the lowest. Sites that replace different atoms are compared at the chemical potentials that the crystals Si and SiGe set.", "warnings": ["The alloy is one ordered arrangement. In r²SCAN two such alloys on Si departed from a steady trend with Ge by about 0.1 eV in the conduction offset and 0.06 eV in donors' energies, so smaller values needn't have a random alloy's sign."], "dopant_density_in_1e14_per_cm2": 1.19, "segregation_energy_eV": {"from the interior of Si": {"r2SCAN": 0.0, "HSE06": 0.0}, "from the interior of Si₀.₅Ge₀.₅": {"r2SCAN": -0.03, "HSE06": -0.01}}, "band_offset_shift_eV": {"r2SCAN": null, "HSE06": null}, "lowest_site_at_the_interface": {"relaxed_in": "r2SCAN", "place": "the second atomic layer of Si", "sort": "in place of Si", "height_over_the_boundary_A": -2.9, "neighbours": "4 Si at 2.34 to 2.35 Å", "replaces_atom": 99}, "partition_energy_eV": {"inside Si₀.₅Ge₀.₅ less inside Si": {"r2SCAN": 0.03, "HSE06": 0.01}}, "band_offsets_eV": {"r2SCAN": {"clean": {"valence": 0.4, "conduction": -0.02}}, "HSE06": {"clean": {"valence": 0.43, "conduction": -0.05}}}, "at_a_lower_density_in_r2SCAN": {"dopant_density_in_1e14_per_cm2": 0.6, "segregation_energy_eV": {"from the interior of Si": -0.01, "from the interior of Si₀.₅Ge₀.₅": 0.02}, "band_offset_shift_eV": null, "neighbours_at_the_interface": "4 Si at 2.34 to 2.35 Å"}, "sites": [{"relaxed_in": "r2SCAN", "place": "the interior of Si", "sort": "in place of Si", "height_over_the_boundary_A": -14.4, "neighbours": "4 Si at 2.34 to 2.35 Å", "replaces_atom": 49, "counts_as_the_interface": false, "energy_eV": {"r2SCAN": 0.0, "HSE06": 0.0}}, {"relaxed_in": "r2SCAN", "place": "the fifth atomic layer of Si", "sort": "in place of Si", "height_over_the_boundary_A": -8.7, "neighbours": "4 Si at 2.34 to 2.35 Å", "replaces_atom": 73, "counts_as_the_interface": false, "energy_eV": {"r2SCAN": 0.0}}, {"relaxed_in": "r2SCAN", "place": "the third atomic layer of Si", "sort": "in place of Si", "height_over_the_boundary_A": -4.8, "neighbours": "4 Si at 2.34 to 2.35 Å", "replaces_atom": 93, "counts_as_the_interface": true, "energy_eV": {"r2SCAN": 0.01, "HSE06": 0.01}, "band_offset_shift_eV": {"r2SCAN": null, "HSE06": null}}, {"relaxed_in": "r2SCAN", "place": "the second atomic layer of Si", "sort": "in place of Si", "height_over_the_boundary_A": -2.9, "neighbours": "4 Si at 2.34 to 2.35 Å", "replaces_atom": 99, "counts_as_the_interface": true, "energy_eV": {"r2SCAN": 0.0, "HSE06": 0.0}, "band_offset_shift_eV": {"r2SCAN": null, "HSE06": null}}, {"relaxed_in": "r2SCAN", "place": "the second atomic layer of Si", "sort": "in place of Si", "height_over_the_boundary_A": -2.9, "neighbours": "4 Si at 2.34 to 2.35 Å", "replaces_atom": 97, "counts_as_the_interface": true, "energy_eV": {"r2SCAN": 0.03}, "band_offset_shift_eV": {"r2SCAN": null}}, {"relaxed_in": "r2SCAN", "place": "the first atomic layer of Si", "sort": "in place of Si", "height_over_the_boundary_A": -1.0, "neighbours": "4 Si at 2.34 to 2.35 Å", "replaces_atom": 107, "counts_as_the_interface": true, "energy_eV": {"r2SCAN": 0.01}, "band_offset_shift_eV": {"r2SCAN": null}}, {"relaxed_in": "r2SCAN", "place": "the interior of Si₀.₅Ge₀.₅", "sort": "in place of Ge", "height_over_the_boundary_A": 12.8, "neighbours": "2 Si at 2.31 to 2.33 Å and 2 Ge at 2.38 to 2.41 Å", "replaces_atom": 163, "counts_as_the_interface": false, "energy_eV": {"r2SCAN": 0.03, "HSE06": 0.01}}, {"relaxed_in": "r2SCAN", "place": "the interior of Si₀.₅Ge₀.₅", "sort": "in place of Si", "height_over_the_boundary_A": 12.9, "neighbours": "2 Si at 2.32 to 2.33 Å and 2 Ge at 2.38 to 2.41 Å", "replaces_atom": 161, "counts_as_the_interface": false, "energy_eV": {"r2SCAN": 0.08}}], "change_in_an_electrons_potential_energy": {"about": "In r²SCAN, with the dopant on that lowest site: the median over the other atoms in slices of 4 Å, against the deep atoms of Si.", "height_over_the_boundary_A": [-25, -21, -17, -13, -10, -6, -2, 2, 6, 10, 14, 18, 22, 26], "eV": [0.06, 0.06, 0.04, 0.01, -0.06, -0.19, -0.26, -0.15, -0.07, -0.02, 0.02, 0.04, 0.05, 0.06]}, "why_null": ["For r²SCAN's shift, HSE06's shift, the lower density's shift and a shift in sites: the doped cell has a partly filled band or bent bands, so that the shift depends on where it's read."], "structures": {"about": "Cartesian positions in Å, both relaxed in r²SCAN. The doped one has the lowest site at the interface, and began from PET-MAD's relaxed structure. Atoms count from 1.", "cell": [[9.4299, 0.0, 0.0], [3.1433, 8.8906, 0.0], [0.0, 0.0, 54.6687]], "boundary_z": 26.69, "clean": ["Si -0.005 0.027 0.717", "Si 6.281 4.472 0.716", "Si 7.075 6.684 0.699", "Si 0.789 2.239 0.699", "Si 7.074 -0.026 0.715", "Si 3.931 4.419 0.716", "Si 3.139 2.206 0.699", "Si 9.425 6.651 0.699", "Si 3.927 7.781 2.624", "Si 7.071 3.336 2.623", "Si 6.283 7.784 2.625", "Si 9.427 3.339 2.625", "Si 6.286 1.110 2.623", "Si 3.143 5.555 2.623", "Si 3.930 1.107 2.626", "Si 10.217 5.553 2.626", "Si 3.141 2.226 4.546", "Si 9.428 6.671 4.546", "Si 7.071 6.665 4.545", "Si 0.784 2.220 4.545", "Si 7.072 0.003 4.551", "Si 3.928 4.448 4.551", "Si -0.001 -0.003 4.551", "Si 6.285 4.442 4.551", "Si 3.927 1.112 6.471", "Si 10.214 5.557 6.471", "Si 6.286 7.778 6.470", "Si 9.429 3.333 6.471", "Si 3.928 7.778 6.476", "Si 7.072 3.333 6.476", "Si 6.284 1.112 6.475", "Si 3.141 5.557 6.475", "Si -0.002 0.000 8.399", "Si 6.285 4.446 8.399", "Si 7.071 6.668 8.397", "Si 0.784 2.223 8.398", "Si 7.070 -0.001 8.399", "Si 3.927 4.445 8.399", "Si 3.141 2.222 8.397", "Si 9.428 6.667 8.398", "Si 3.927 7.779 10.324", "Si 7.070 3.335 10.324", "Si 6.284 7.779 10.323", "Si 9.428 3.334 10.323", "Si 6.285 1.111 10.324", "Si 3.142 5.556 10.324", "Si 3.927 1.111 10.323", "Si 10.214 5.556 10.323", "Si 3.141 2.222 12.249", "Si 9.427 6.668 12.248", "Si 7.070 6.668 12.249", "Si 0.783 2.223 12.249", "Si 7.070 0.000 12.249", "Si 3.926 4.445 12.250", "Si -0.002 0.000 12.249", "Si 6.284 4.445 12.250", "Si 3.927 1.112 14.175", "Si 10.213 5.557 14.175", "Si 6.284 7.780 14.175", "Si 9.428 3.334 14.175", "Si 3.927 7.779 14.174", "Si 7.070 3.334 14.174", "Si 6.285 1.111 14.174", "Si 3.141 5.557 14.175", "Si -0.002 0.000 16.099", "Si 6.284 4.445 16.099", "Si 7.070 6.668 16.100", "Si 0.784 2.223 16.100", "Si 7.071 0.000 16.099", "Si 3.927 4.446 16.100", "Si 3.141 2.223 16.100", "Si 9.428 6.668 16.100", "Si 3.928 7.780 18.024", "Si 7.071 3.335 18.024", "Si 6.285 7.779 18.025", "Si 9.429 3.334 18.026", "Si 6.284 1.112 18.024", "Si 3.141 5.557 18.025", "Si 3.927 1.112 18.025", "Si 10.214 5.557 18.026", "Si 3.142 2.222 19.952", "Si 9.428 6.667 19.952", "Si 7.070 6.670 19.952", "Si 0.784 2.225 19.953", "Si 7.071 -0.001 19.948", "Si 3.928 4.444 19.948", "Si -0.002 0.002 19.948", "Si 6.285 4.447 19.947", "Si 3.931 1.111 21.878", "Si 10.218 5.557 21.878", "Si 6.282 7.781 21.878", "Si 9.425 3.336 21.878", "Si 3.924 7.781 21.872", "Si 7.068 3.335 21.872", "Si 6.287 1.111 21.872", "Si 3.145 5.556 21.871", "Si -0.001 0.000 23.800", "Si 6.286 4.444 23.800", "Si 7.075 6.664 23.797", "Si 0.789 2.219 23.797", "Si 7.069 0.002 23.800", "Si 3.926 4.448 23.799", "Si 3.139 2.228 23.797", "Si 9.426 6.672 23.798", "Si 3.951 7.768 25.707", "Si 7.095 3.322 25.707", "Si 6.302 7.777 25.722", "Si 9.446 3.332 25.723", "Si 6.261 1.124 25.707", "Si 3.118 5.570 25.707", "Si 3.910 1.114 25.724", "Si 10.197 5.559 25.725", "Si 3.135 2.179 27.680", "Si 9.421 6.624 27.680", "Si 7.078 6.714 27.679", "Si 0.792 2.268 27.680", "Ge 7.046 -0.019 27.652", "Ge 3.903 4.426 27.652", "Ge 0.027 0.020 27.653", "Ge 6.314 4.465 27.653", "Si 3.910 1.106 29.634", "Si 10.197 5.550 29.634", "Si 6.304 7.786 29.634", "Si 9.448 3.340 29.634", "Ge 3.934 7.807 29.676", "Ge 7.077 3.361 29.676", "Ge 6.281 1.085 29.675", "Ge 3.138 5.530 29.675", "Si -0.010 -0.020 31.660", "Si 6.276 4.426 31.659", "Ge 7.048 6.665 31.608", "Ge 0.762 2.220 31.610", "Si 7.082 0.020 31.659", "Si 3.939 4.466 31.659", "Ge 3.168 2.227 31.609", "Ge 9.454 6.671 31.609", "Si 3.911 7.775 33.597", "Si 7.055 3.330 33.596", "Ge 6.280 7.756 33.635", "Ge 9.424 3.311 33.637", "Si 6.305 1.117 33.596", "Si 3.161 5.562 33.596", "Ge 3.936 1.135 33.636", "Ge 10.222 5.581 33.636", "Si 3.133 2.206 35.616", "Si 9.420 6.652 35.617", "Si 7.083 6.686 35.616", "Si 0.796 2.240 35.617", "Ge 7.048 0.000 35.573", "Ge 3.906 4.445 35.572", "Ge 0.024 0.000 35.573", "Ge 6.311 4.446 35.573", "Si 3.911 1.108 37.553", "Si 10.198 5.553 37.553", "Si 6.305 7.785 37.554", "Si 9.449 3.340 37.554", "Ge 3.936 7.802 37.600", "Ge 7.080 3.358 37.599", "Ge 6.280 1.089 37.600", "Ge 3.137 5.533 37.599", "Si -0.010 -0.015 39.578", "Si 6.277 4.431 39.577", "Ge 7.048 6.670 39.532", "Ge 0.762 2.225 39.533", "Si 7.083 0.016 39.578", "Si 3.940 4.462 39.578", "Ge 3.167 2.223 39.532", "Ge 9.453 6.668 39.531", "Si 3.911 7.776 41.514", "Si 7.054 3.331 41.514", "Ge 6.280 7.758 41.561", "Ge 9.423 3.313 41.561", "Si 6.305 1.116 41.515", "Si 3.162 5.562 41.514", "Ge 3.937 1.135 41.560", "Ge 10.223 5.581 41.559", "Si 3.133 2.208 43.538", "Si 9.419 6.652 43.538", "Si 7.083 6.684 43.539", "Si 0.796 2.239 43.538", "Ge 7.048 0.001 43.494", "Ge 3.905 4.447 43.493", "Ge 0.024 0.000 43.492", "Ge 6.310 4.445 43.492", "Si 3.909 1.107 45.475", "Si 10.197 5.552 45.475", "Si 6.306 7.783 45.476", "Si 9.450 3.338 45.477", "Ge 3.938 7.803 45.519", "Ge 7.081 3.358 45.519", "Ge 6.278 1.091 45.519", "Ge 3.135 5.535 45.519", "Si -0.011 -0.015 47.496", "Si 6.276 4.430 47.496", "Ge 7.049 6.669 47.456", "Ge 0.761 2.224 47.457", "Si 7.082 0.015 47.495", "Si 3.939 4.460 47.495", "Ge 3.167 2.221 47.456", "Ge 9.455 6.666 47.455", "Si 3.907 7.776 49.432", "Si 7.051 3.331 49.432", "Ge 6.276 7.758 49.482", "Ge 9.419 3.314 49.483", "Si 6.309 1.114 49.433", "Si 3.166 5.559 49.433", "Ge 3.941 1.134 49.483", "Ge 10.228 5.580 49.483", "Si 3.131 2.207 51.458", "Si 9.417 6.652 51.458", "Si 7.083 6.683 51.457", "Si 0.797 2.238 51.458", "Ge 7.046 0.003 51.416", "Ge 3.902 4.449 51.417", "Ge 0.027 -0.004 51.415", "Ge 6.313 4.441 51.415", "Si 3.885 1.119 53.412", "Si 10.172 5.564 53.412", "Si 6.331 7.771 53.412", "Si 9.474 3.326 53.412", "Ge 3.956 7.799 53.439", "Ge 7.099 3.354 53.439", "Ge 6.260 1.093 53.438", "Ge 3.116 5.539 53.439"], "doped": ["Si -0.005 0.029 0.719", "Si 6.282 4.474 0.719", "Si 7.075 6.688 0.702", "Si 0.788 2.242 0.702", "Si 7.075 -0.023 0.719", "Si 3.932 4.422 0.719", "Si 3.139 2.209 0.702", "Si 9.425 6.654 0.702", "Si 3.927 7.784 2.627", "Si 7.071 3.339 2.627", "Si 6.283 7.787 2.630", "Si 9.426 3.341 2.629", "Si 6.286 1.113 2.627", "Si 3.143 5.558 2.627", "Si 3.930 1.110 2.629", "Si 10.217 5.555 2.629", "Si 3.142 2.229 4.550", "Si 9.429 6.674 4.550", "Si 7.071 6.668 4.551", "Si 0.784 2.223 4.550", "Si 7.071 0.006 4.555", "Si 3.928 4.451 4.555", "Si -0.002 0.000 4.555", "Si 6.285 4.446 4.555", "Si 3.927 1.115 6.476", "Si 10.213 5.560 6.476", "Si 6.285 7.782 6.477", "Si 9.429 3.336 6.475", "Si 3.928 7.782 6.481", "Si 7.071 3.337 6.480", "Si 6.284 1.115 6.480", "Si 3.141 5.560 6.480", "Si -0.002 0.003 8.404", "Si 6.284 4.449 8.404", "Si 7.070 6.672 8.404", "Si 0.784 2.226 8.402", "Si 7.070 0.002 8.404", "Si 3.927 4.448 8.404", "Si 3.141 2.225 8.403", "Si 9.427 6.670 8.402", "Si 3.927 7.782 10.329", "Si 7.070 3.337 10.329", "Si 6.284 7.782 10.331", "Si 9.427 3.337 10.328", "Si 6.284 1.114 10.329", "Si 3.141 5.559 10.329", "Si 3.927 1.114 10.328", "Si 10.213 5.559 10.328", "Si 3.141 2.225 12.253", "Si 9.427 6.671 12.253", "Si 7.070 6.671 12.258", "Si 0.784 2.225 12.252", "Si 7.070 0.003 12.254", "Si 3.926 4.448 12.254", "Si -0.002 0.003 12.254", "Si 6.284 4.449 12.253", "Si 3.926 1.114 14.179", "Si 10.212 5.559 14.178", "Si 6.284 7.782 14.185", "Si 9.427 3.336 14.177", "Si 3.927 7.782 14.178", "Si 7.070 3.337 14.176", "Si 6.284 1.115 14.178", "Si 3.139 5.560 14.178", "Si -0.003 0.002 16.102", "Si 6.282 4.449 16.099", "Si 7.070 6.670 16.112", "Si 0.783 2.225 16.102", "Si 7.071 0.003 16.101", "Si 3.926 4.447 16.101", "Si 3.140 2.225 16.103", "Si 9.426 6.673 16.101", "Si 3.925 7.778 18.026", "Si 7.068 3.339 18.022", "Si 6.280 7.788 18.039", "Si 9.425 3.340 18.025", "Si 6.288 1.116 18.025", "Si 3.138 5.555 18.026", "Si 3.930 1.115 18.027", "Si 10.212 5.562 18.024", "Si 3.135 2.213 19.953", "Si 9.427 6.682 19.944", "Si 7.074 6.663 19.960", "Si 0.781 2.228 19.947", "Si 7.077 0.012 19.952", "Si 3.914 4.442 19.953", "Si 0.008 0.005 19.947", "Si 6.271 4.452 19.940", "Si 3.935 1.116 21.888", "Si 10.189 5.562 21.866", "Si 6.280 7.783 21.882", "Si 9.424 3.339 21.869", "Si 3.917 7.778 21.883", "Si 7.074 3.363 21.860", "Si 6.285 1.136 21.871", "Si 3.121 5.567 21.870", "Si -0.015 0.007 23.792", "Si 6.280 4.464 23.792", "P 7.069 6.674 23.789", "Si 0.782 2.230 23.788", "Si 7.048 0.024 23.791", "Si 3.914 4.474 23.790", "Si 3.139 2.244 23.788", "Si 9.412 6.686 23.790", "Si 3.941 7.765 25.679", "Si 7.098 3.351 25.703", "Si 6.297 7.783 25.702", "Si 9.443 3.335 25.716", "Si 6.260 1.151 25.691", "Si 3.096 5.579 25.690", "Si 3.916 1.121 25.697", "Si 10.171 5.564 25.721", "Si 3.129 2.169 27.664", "Si 9.420 6.638 27.673", "Si 7.082 6.710 27.656", "Si 0.790 2.273 27.670", "Ge 7.051 -0.004 27.632", "Ge 3.887 4.426 27.632", "Ge 0.039 0.021 27.640", "Ge 6.301 4.470 27.649", "Si 3.912 1.110 29.619", "Si 10.194 5.558 29.623", "Si 6.301 7.793 29.609", "Si 9.446 3.346 29.622", "Ge 3.933 7.804 29.665", "Ge 7.076 3.365 29.669", "Ge 6.284 1.088 29.664", "Ge 3.133 5.528 29.663", "Si -0.011 -0.017 31.647", "Si 6.273 4.430 31.650", "Ge 7.047 6.669 31.588", "Ge 0.760 2.223 31.597", "Si 7.083 0.024 31.648", "Si 3.937 4.468 31.648", "Ge 3.168 2.228 31.597", "Ge 9.453 6.676 31.600", "Si 3.910 7.779 33.585", "Si 7.053 3.334 33.587", "Ge 6.278 7.760 33.620", "Ge 9.422 3.314 33.626", "Si 6.305 1.120 33.585", "Si 3.161 5.565 33.585", "Ge 3.936 1.138 33.625", "Ge 10.222 5.583 33.627", "Si 3.132 2.209 35.606", "Si 9.418 6.655 35.607", "Si 7.081 6.690 35.603", "Si 0.795 2.244 35.607", "Ge 7.047 0.003 35.564", "Ge 3.904 4.448 35.564", "Ge 0.024 0.005 35.564", "Ge 6.310 4.450 35.565", "Si 3.909 1.111 37.546", "Si 10.195 5.557 37.546", "Si 6.305 7.787 37.543", "Si 9.449 3.342 37.546", "Ge 3.937 7.806 37.591", "Ge 7.080 3.361 37.591", "Ge 6.277 1.093 37.591", "Ge 3.134 5.538 37.591", "Si -0.011 -0.013 39.570", "Si 6.275 4.432 39.571", "Ge 7.047 6.672 39.524", "Ge 0.761 2.226 39.526", "Si 7.082 0.021 39.570", "Si 3.938 4.466 39.570", "Ge 3.166 2.226 39.526", "Ge 9.453 6.672 39.526", "Si 3.909 7.779 41.509", "Si 7.052 3.334 41.509", "Ge 6.277 7.760 41.553", "Ge 9.420 3.315 41.554", "Si 6.305 1.119 41.509", "Si 3.162 5.564 41.509", "Ge 3.936 1.137 41.554", "Ge 10.223 5.583 41.554", "Si 3.132 2.209 43.533", "Si 9.419 6.655 43.534", "Si 7.082 6.689 43.533", "Si 0.795 2.243 43.534", "Ge 7.047 0.004 43.489", "Ge 3.904 4.449 43.488", "Ge 0.023 0.004 43.489", "Ge 6.310 4.449 43.489", "Si 3.908 1.111 45.473", "Si 10.195 5.556 45.473", "Si 6.306 7.786 45.473", "Si 9.449 3.341 45.473", "Ge 3.937 7.805 45.515", "Ge 7.081 3.360 45.515", "Ge 6.277 1.092 45.515", "Ge 3.133 5.538 45.515", "Si -0.011 -0.013 47.493", "Si 6.276 4.433 47.493", "Ge 7.047 6.672 47.455", "Ge 0.761 2.227 47.455", "Si 7.082 0.019 47.493", "Si 3.939 4.465 47.493", "Ge 3.167 2.225 47.455", "Ge 9.454 6.670 47.455", "Si 3.906 7.780 49.432", "Si 7.049 3.334 49.432", "Ge 6.274 7.761 49.482", "Ge 9.418 3.315 49.482", "Si 6.309 1.117 49.432", "Si 3.165 5.562 49.432", "Ge 3.940 1.136 49.482", "Ge 10.227 5.581 49.482", "Si 3.131 2.210 51.458", "Si 9.418 6.655 51.458", "Si 7.083 6.687 51.458", "Si 0.797 2.242 51.458", "Ge 7.045 0.007 51.417", "Ge 3.901 4.452 51.417", "Ge 0.026 -0.001 51.417", "Ge 6.313 4.445 51.417", "Si 3.884 1.122 53.414", "Si 10.170 5.568 53.414", "Si 6.330 7.775 53.414", "Si 9.474 3.329 53.414", "Ge 3.955 7.801 53.441", "Ge 7.099 3.356 53.441", "Ge 6.259 1.095 53.441", "Ge 3.115 5.541 53.441"]}, "run_times": ["r²SCAN relaxation in our DFT code, 26 runs (224 atoms): 163 to 583 s each on 16 vCPUs (AMD EPYC).", "search of the dopant's sites with the learned potential PET-MAD (224 atoms): 569 s on 16 vCPUs (Intel Xeon).", "r²SCAN single point in our DFT code, 12 runs (2 to 224 atoms): 4 to 90 s each on 16 vCPUs (AMD EPYC).", "r²SCAN single point in our DFT code, 21 runs (224 to 448 atoms): 191 to 558 s each on 32 vCPUs (AMD EPYC).", "HSE06 single point in our DFT code, 10 runs (224 atoms): 124 to 194 s each on 32 vCPUs (AMD EPYC).", "HSE06 single point in our DFT code, 2 runs (2 to 8 atoms): 7 to 15 s each on 16 vCPUs (AMD EPYC).", "r²SCAN relaxation in our DFT code, 4 runs (448 atoms): 225 to 403 s each on 32 vCPUs (AMD EPYC).", "r²SCAN band edges of a bulk crystal in our DFT code, 4 runs (2 to 8 atoms): 4 to 18 s each on 16 vCPUs (AMD EPYC).", "HSE06 band edges of a bulk crystal in our DFT code, 2 runs (2 to 8 atoms): 6 to 24 s each on 16 vCPUs (AMD EPYC)."]}